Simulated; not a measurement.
{"material": "Im-3m W(100) on Fm-3m NbN(100)", "family": "joints between two conductors", "design": {"substrate": "NbN", "film": "W", "fit": 1}, "method": "One abrupt interface between two stoichiometric slabs in vacuum, at 0 K, with the film strained to the substrate. Indices are on the axes of each space group's standard setting. Each crystal was relaxed beforehand in r²SCAN+rVV10 in VASP. The learned potential PET-MAD ranked its faces and endings, and with D3 chose the arrangement, and but for magnetic metals and some other magnets set the film's thinning and inner displacements and each slab's far face, which DFT holds as they are. r²SCAN+rVV10 in our DFT code (PAW, 480 eV, dipole correction) relaxed up to 6 Å on each side of the interface, and the same atoms of each slab alone, for up to three pairs of endings. The values are those of the pair with the highest work of separation less the cost of its two cuts, which is the potential's less what the bare slabs gain in DFT.", "check_against_measurements": {"summary": "The works were compared with published values for 30 pairs. The 6 pairs of solid elements, whose values rest on estimated surface energies, were 0.27 J/m² off (root mean square), but the 24 of a metal on a carbide, nitride or boride, mostly measured as liquid drops and then raised by 28% (the median by which the solid metals' calculated surface energies exceed their liquids' measured surface tensions), were 1.3 J/m² too high on average, and their differences hardly beat predicting none (1.15 against 1.26 J/m²). The work functions of 41 faces, nearly all of elements, were 0.31 eV off, and 0.11 eV too low on average. Works between other compounds, and the distance, are unchecked. About a fifth of the library was added after this comparison: most of its magnets, ordered alloys and semimetals, every crystal of over 24 atoms, and those with Pr, Nd or a noble gas.", "properties": {"work of separation": {"bar": "missed, with an error in a change of 1.18 J/m², against a bar of 0.45 and 1.44 for predicting no change", "least_change_taken_as_resolved": "1.45 J/m²"}, "contact potential": {"bar": "missed, with an error in a change of 0.41 eV, against a bar of 0.30 and 0.82 for predicting no change", "least_change_taken_as_resolved": "0.45 eV"}}}, "warnings": ["Nothing tests how far the two crystals would react in time, or whether this interface could be grown. Other faces, endings or oxygen contents can give very different values."], "substrate": {"formula": "NbN", "space_group": "Fm-3m", "lattice_lengths_A": [4.404, 4.404, 4.404], "face": "(100)", "cells_in_the_ending": 1, "outer_planes_before_relaxing": "NbN, NbN at 2.2 Å", "on_the_relaxed_bare_face": "each element's outermost atom lies at a depth of 0.0 Å for N and 0.4 Å for Nb", "bare_work_function_eV": 3.28}, "film": {"formula": "W", "space_group": "Im-3m", "lattice_lengths_A": [3.159, 3.159, 3.159], "face": "(100)", "cells_in_the_ending": 1, "outer_planes_before_relaxing": "W, W at 1.6 Å", "note": "The lattice lengths are the unstrained crystal's, and the bare levels the strained film's.", "bare_work_function_eV": 4.22}, "fit": "1 cell of W(100) on 1 of NbN(100), with [010] along [011], in 9.7 Å² and 20 atoms; the film is strained by −1.4% and −1.4% in the plane and +1.1% along its normal", "values": {"work_of_separation_J_per_m2": 6.63, "shortest_distance_across_A": 2.11, "contact_potential_eV": 0.94}, "standard_errors": {}, "definitions": {"work_of_separation_J_per_m2": "The energy to part the interface into two relaxed slabs, with the film still strained.", "shortest_distance_across_A": "The shortest distance between an atom of the substrate and one of the film.", "contact_potential_eV": "The film's work function less the substrate's, on the bare faces that join."}, "search": ["the learned potential PET-MAD, with D3's dispersion, relaxed 32 placings, and has a work of separation of 6.29 J/m² for this one", "NbN ends, before relaxing and in one cell of its face, in NbN, NbN at 2.2 Å"], "other_endings": [], "bonding": "shortest distance across 2.11 Å (W–N, the film's atom first); contacts within 1.17 times their covalent radii and 0.7 Å of both atoms' shortest: W–N 10.3 per nm² at 2.11 Å, W–Nb 10.3 per nm² at 3.40 Å", "structure": {"cell_A": [[3.114, 0.0, 0.0], [0.0, 3.114, 0.0], [0.0, 0.0, 38.4]], "symbols": "Nb N Nb N Nb N Nb N Nb N Nb N W W W W W W W W", "substrate_atoms": 12, "positions_from_the_learned_potential_A": [[1.56, 1.56, 7.36], [0.01, 0.0, 7.08], [0.0, 0.0, 9.28], [1.56, 1.56, 9.47], [1.56, 1.56, 11.63], [0.0, -0.0, 11.63], [3.11, 0.02, 13.97], [1.55, 1.58, 13.74], [1.55, 1.56, 15.93], [3.11, 0.0, 16.22], [3.11, 0.01, 18.47], [1.55, 1.56, 18.16], [3.11, 0.01, 31.32], [1.55, 1.57, 29.89], [3.11, 0.01, 28.23], [1.55, 1.57, 26.66], [3.11, 0.01, 25.05], [1.55, 1.57, 23.48], [3.11, 0.01, 21.87], [1.55, 1.57, 20.3]], "relaxed_positions_A": [[1.56, 1.56, 7.36], [0.01, 0.0, 7.08], [0.0, 0.0, 9.28], [1.56, 1.56, 9.47], [1.56, 1.56, 11.63], [0.0, 0.0, 11.63], [3.1, 0.24, 13.87], [1.55, 1.78, 13.7], [1.56, 1.47, 15.86], [3.11, -0.07, 16.11], [3.11, -0.03, 18.35], [1.55, 1.52, 18.09], [3.12, -0.05, 31.23], [1.56, 1.51, 29.79], [3.11, -0.05, 28.14], [1.55, 1.51, 26.57], [3.11, -0.05, 24.96], [1.55, 1.51, 23.38], [3.11, -0.05, 21.75], [1.55, 1.51, 20.2]], "largest_force_eV_per_A": 0.067}, "run_times": ["structure search with the learned potential PET-MAD and D3 (20 atoms): 82 s on 16 vCPUs (AMD EPYC).", "r²SCAN+rVV10 relaxation of a slab in our DFT code, 3 runs (8 to 20 atoms): 36 to 82 s each on 16 vCPUs (AMD EPYC, Intel Xeon).", "r²SCAN+rVV10 single point of a slab in our DFT code, 3 runs (8 to 20 atoms): 18 to 43 s each on 16 vCPUs (Intel Xeon)."]}